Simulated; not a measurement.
{"material": "Pd on AlGaN₂(000-1)", "family": "contacts to nitride semiconductors", "design": {"semiconductor": "AlGaN2", "face": "(000-1)", "contact": "Pd"}, "name": "Pd on AlGaN₂(000-1)", "semiconductor": "AlGaN2", "semiconductor_face": "(000-1)", "contact": "Pd", "contact_structure": "fcc", "contact_space_group": "Fm-3m", "spin": "none, so any magnetic order is left out", "terminating_element": null, "segregated_element": null, "method": "Periodic cells of alternating semiconductor and contact, each with two interfaces and its own orientation of the contact, which takes the strain. The learned potential PET-MAD chose each cell's endings and arrangement. Our DFT code then relaxed all but the semiconductor's middle in r²SCAN (PAW, 480 eV). A barrier joins r²SCAN's Fermi level to the bulk's HSE06 band edges through the electrostatic potential in that middle, with spin–orbit coupling in the valence edge. It is the named face's, and the interface energy is the mean of that face's and the opposite one's. The interface energy is against the bulk semiconductor and the strained contact, whose strain energy is the learned potential's, at the chemical potentials given, which are in the middle of any range that is left free, and against the pure element for any added atoms. That with no reservoir has each cell at the potentials that favour it least, of those that the two crystals allow with the difference between the two mixed elements held as given. A relaxation has settled once its forces are under 0.12 eV/Å and the next step promises under 0.03 eV, or once they are under 0.35 eV/Å and two steps have gained under 0.03 eV.", "check_against_measurements": {"summary": "This method failed its comparison with measurements on such contacts. Against published electron barriers of 13 contacts on GaN and AlN, it was 1.16 eV off (root mean square), though studies of n-type and p-type layers differ by more than that among themselves. Within one study, the difference between two contacts was 1.00 eV off, which is worse than the 0.42 eV of predicting none. AlGaN₂, BN, most compounds and interface energies are unchecked. That comparison came before the search was made to favour stoichiometric faces, and a rerun of most of its cases was still worse than predicting none. The calculated gaps of GaN and AlN are 3.15 and 5.61 eV, against a measured 3.43 (Liu et al., MRS Proceedings) and 6.02 (Physical Review B 82, 075208, 2010). So these values are this method's, and aren't known to be a real contact's.", "properties": {}}, "notes": ["across this face the ordered alloy is a stack of pure planes, and each face is tried with only three of its four endings, so which parent compound's layer the contact meets, and a surplus of up to a plane, needn't be a preference", "on this polar face the barrier is rough, as the potential's slope in the semiconductor's middle is followed in a straight line to the face", "every interface is clean and at 0 K; the search lets the outer 3 to 4 Å of each crystal mix, which for a reactive metal can take up most or all of the contact, as that may be only 11 Å thick", "the search is short and can miss the lowest arrangement, and the barriers have no image lowering or band bending", "the k-mesh is shifted to leave out the zone's centre, so states at a band's very edge aren't sampled; a negative barrier means that the Fermi level lies in the band, and its size is rough", "VASP supplied the band edges' small steps from the k-mesh to the true extrema, and the spin–orbit shift", "the two mixed elements' chemical potentials differ as the energies of formation of AlN and GaN do, or as nearly as the contact allows", "in choosing the cells, any more or less N than a stoichiometric face has was priced at whichever end of the semiconductor's range of chemical potentials favours it least", "AlGaN₂ is an ordered crystal, which stands for the alloy with equal parts", "the search could add or remove outer atoms, so the element that meets the contact needn't be the one that usually ends this face"], "caution": "Some of these results are doubtful; see the notes after them.", "electron_barrier_eV": 1.8, "hole_barrier_eV": 2.38, "hse06_band_gap_eV": 4.18, "interface_energy_J_per_m2": 0.31, "interface_energy_with_no_reservoir_J_per_m2": 1.04, "values_are": "means over the cells", "cells_without_a_result": 0, "barrier_standard_error_eV": 0.18, "barrier_standard_error_is": "from these cells' scatter", "chemical_potentials_against_the_elements_eV": {"Al": -2.6, "Ga": -0.65, "N": -0.65, "Pd": 0.0}, "cells": [{"contact_face": "(111)", "contact_strains_percent": [-1.4, -1.4], "area_angstrom2": 25.7, "formula": "Al15Ga16N27Pd23", "electron_barrier_eV": 2.12, "hole_barrier_eV": 2.06, "interface_energy_J_per_m2": -0.03, "rough_electron_barrier_at_the_opposite_face_eV": 1.79, "k_mesh": [6, 6, 1], "largest_force_eV_per_angstrom": 0.089, "relaxation_settled": true, "thickest_mixed_layer_angstrom": 2.3, "contact_atoms": 23, "contact_atoms_over_3.6_angstrom_from_the_semiconductors": 10, "structure_from_the_learned_potential": {"lattice_angstrom": [[4.718, 2.724, 0.0], [-4.718, 2.724, 0.0], [-2.403, 1.2, 38.906]], "species": ["Pd", "Pd", "Pd", "Pd", "Ga", "Pd", "Pd", "Pd", "Al", "Al", "Al", "N", "N", "N", "Ga", "Ga", "Ga", "N", "N", "N", "Al", "Al", "Al", "N", "N", "N", "Ga", "Ga", "Ga", "N", "N", "N", "Al", "Al", "Al", "N", "N", "N", "Ga", "Ga", "Ga", "N", "N", "N", "Al", "Al", "Al", "N", "N", "N", "Ga", "Ga", "Ga", "N", "N", "N", "Al", "Al", "Al", "N", "N", "N", "Ga", "Ga", "Pd", "Pd", "Pd", "Pd", "Ga", "Pd", "Pd", "Pd", "Pd", "Pd", "Pd", "Pd", "Pd", "Pd", "Pd", "Pd", "Pd"], "cartesian_positions_angstrom": [[-0.706, 2.27, -15.232], [1.648, 3.662, -15.229], [-3.077, 3.646, -15.224], [-0.734, 5.006, -15.228], [0.07, 3.644, -13.183], [-2.177, 2.35, -12.865], [0.073, 0.784, -12.85], [2.31, 2.346, -12.842], [0.001, 0.023, -10.496], [1.597, 2.706, -10.494], [-1.59, 2.712, -10.494], [0.004, 3.63, -9.974], [-1.571, 0.906, -9.885], [-3.144, 3.628, -9.882], [0.002, 3.631, -7.951], [-1.571, 0.907, -7.912], [1.574, 0.906, -7.912], [-1.564, 2.727, -7.282], [1.566, 2.727, -7.282], [0.0, 5.438, -7.281], [-1.568, 2.725, -5.377], [0.001, -0.004, -5.377], [1.571, 2.725, -5.377], [-3.145, 3.631, -4.816], [-1.572, 0.907, -4.816], [0.001, 3.631, -4.81], [-3.145, 3.632, -2.846], [-1.573, 0.908, -2.846], [0.0, 3.632, -2.846], [-1.573, 2.724, -2.178], [0.0, 0.0, -2.178], [1.573, 2.724, -2.178], [-1.573, 2.724, -0.286], [0.0, 0.0, -0.286], [1.573, 2.724, -0.286], [-3.145, 3.632, 0.286], [-1.573, 0.908, 0.286], [0.0, 3.632, 0.286], [-3.145, 3.632, 2.252], [-1.573, 0.908, 2.252], [0.0, 3.632, 2.252], [-1.573, 2.724, 2.919], [0.0, 0.0, 2.919], [1.573, 2.724, 2.919], [-1.572, 2.722, 4.811], [-0.0, 0.001, 4.81], [1.575, 2.725, 4.81], [-3.146, 3.632, 5.385], [-1.572, 0.907, 5.396], [0.001, 3.632, 5.385], [0.002, 3.634, 7.34], [1.571, 0.909, 7.34], [-1.573, 0.909, 7.363], [-1.573, 2.738, 8.011], [1.563, 2.718, 8.019], [-4.71, 2.719, 8.021], [-1.571, 2.701, 9.896], [1.597, 2.735, 9.908], [-0.02, 0.011, 9.911], [3.148, 3.63, 10.401], [1.571, 0.91, 10.5], [0.002, 3.631, 10.5], [0.014, 3.481, 12.413], [-3.109, 3.487, 12.414], [-1.648, 1.298, 12.539], [0.763, 2.101, 14.338], [0.849, 4.823, 14.355], [-1.546, 3.551, 14.382], [3.181, 3.441, 14.866], [-3.123, 3.479, 16.74], [1.58, 3.47, 16.777], [-0.756, 2.13, 16.778], [-0.748, 4.823, 16.79], [-2.336, 2.12, 19.066], [0.026, 0.758, 19.07], [0.022, 3.478, 19.105], [2.38, 2.116, 19.081], [0.812, 4.849, 21.358], [3.171, 3.486, 21.368], [-1.55, 3.482, 21.38], [0.81, 2.121, 21.382]]}, "structure_relaxed_in_r2scan": {"lattice_angstrom": [[4.718, 2.724, 0.0], [-4.718, 2.724, 0.0], [-2.401, 1.201, 38.938]], "species": ["Pd", "Pd", "Pd", "Pd", "Ga", "Pd", "Pd", "Pd", "Al", "Al", "Al", "N", "N", "N", "Ga", "Ga", "Ga", "N", "N", "N", "Al", "Al", "Al", "N", "N", "N", "Ga", "Ga", "Ga", "N", "N", "N", "Al", "Al", "Al", "N", "N", "N", "Ga", "Ga", "Ga", "N", "N", "N", "Al", "Al", "Al", "N", "N", "N", "Ga", "Ga", "Ga", "N", "N", "N", "Al", "Al", "Al", "N", "N", "N", "Ga", "Ga", "Pd", "Pd", "Pd", "Pd", "Ga", "Pd", "Pd", "Pd", "Pd", "Pd", "Pd", "Pd", "Pd", "Pd", "Pd", "Pd", "Pd"], "cartesian_positions_angstrom": [[-0.705, 2.257, -15.25], [1.644, 3.648, -15.249], [-3.087, 3.63, -15.235], [-0.74, 4.982, -15.243], [0.07, 3.63, -13.197], [-2.162, 2.347, -12.89], [0.066, 0.755, -12.883], [2.285, 2.34, -12.855], [0.002, 0.034, -10.505], [1.599, 2.71, -10.498], [-1.596, 2.718, -10.506], [0.003, 3.637, -9.969], [-1.572, 0.913, -9.878], [-3.144, 3.634, -9.871], [0.001, 3.635, -7.965], [-1.572, 0.911, -7.92], [1.574, 0.91, -7.916], [-1.562, 2.731, -7.277], [1.565, 2.732, -7.277], [0.0, 5.44, -7.276], [-1.568, 2.727, -5.379], [0.0, -0.003, -5.379], [1.57, 2.728, -5.379], [-3.145, 3.633, -4.814], [-1.572, 0.909, -4.813], [0.001, 3.633, -4.806], [-3.145, 3.632, -2.846], [-1.573, 0.908, -2.846], [0.0, 3.632, -2.846], [-1.573, 2.724, -2.178], [0.0, 0.0, -2.178], [1.573, 2.724, -2.178], [-1.573, 2.724, -0.286], [0.0, 0.0, -0.286], [1.573, 2.724, -0.286], [-3.145, 3.632, 0.286], [-1.573, 0.908, 0.286], [0.0, 3.632, 0.286], [-3.145, 3.632, 2.252], [-1.573, 0.908, 2.252], [0.0, 3.632, 2.252], [-1.573, 2.724, 2.919], [0.0, 0.0, 2.919], [1.573, 2.724, 2.919], [-1.573, 2.726, 4.813], [-0.002, 0.004, 4.812], [1.574, 2.728, 4.812], [-3.146, 3.636, 5.383], [-1.573, 0.911, 5.394], [0.001, 3.636, 5.382], [0.002, 3.64, 7.34], [1.571, 0.915, 7.34], [-1.572, 0.914, 7.362], [-1.572, 2.744, 8.004], [1.564, 2.725, 8.012], [-4.71, 2.725, 8.014], [-1.572, 2.711, 9.894], [1.595, 2.745, 9.906], [-0.021, 0.021, 9.911], [3.146, 3.644, 10.397], [1.571, 0.92, 10.49], [0.002, 3.641, 10.492], [0.011, 3.462, 12.408], [-3.118, 3.478, 12.406], [-1.62, 1.306, 12.542], [0.774, 2.098, 14.326], [0.84, 4.825, 14.33], [-1.549, 3.54, 14.371], [3.174, 3.405, 14.855], [-3.118, 3.473, 16.727], [1.583, 3.466, 16.765], [-0.755, 2.115, 16.762], [-0.741, 4.814, 16.787], [-2.337, 2.108, 19.063], [0.025, 0.747, 19.073], [0.02, 3.468, 19.098], [2.379, 2.106, 19.072], [0.813, 4.836, 21.377], [3.166, 3.47, 21.371], [-1.555, 3.471, 21.381], [0.806, 2.108, 21.385]]}}, {"contact_face": "(111)", "contact_strains_percent": [0.4, 0.4], "area_angstrom2": 60.0, "formula": "Al35Ga36N63Pd53", "electron_barrier_eV": 1.52, "hole_barrier_eV": 2.67, "interface_energy_J_per_m2": 0.42, "rough_electron_barrier_at_the_opposite_face_eV": 2.31, "k_mesh": [4, 4, 1], "largest_force_eV_per_angstrom": 0.088, "relaxation_settled": true, "thickest_mixed_layer_angstrom": 2.4, "contact_atoms": 53, "contact_atoms_over_3.6_angstrom_from_the_semiconductors": 30, "structure_from_the_learned_potential": {"lattice_angstrom": [[6.291, 5.448, 0.0], [-7.864, 2.724, 0.0], [0.258, 1.262, 38.549]], "species": ["Pd", "Pd", "Pd", "Pd", "Pd", "Pd", "Pd", "Pd", "Pd", "Ga", "Pd", "Pd", "Pd", "Pd", "Pd", "Pd", "Pd", "Pd", "Al", "Al", "Al", "Al", "Al", "Al", "Al", "N", "N", "N", "N", "N", "N", "N", "Ga", "Ga", "Ga", "Ga", "Ga", "Ga", "Ga", "N", "N", "N", "N", "N", "N", "N", "Al", "Al", "Al", "Al", "Al", "Al", "Al", "N", "N", "N", "N", "N", "N", "N", "Ga", "Ga", "Ga", "Ga", "Ga", "Ga", "Ga", "N", "N", "N", "N", "N", "N", "N", "Al", "Al", "Al", "Al", "Al", "Al", "Al", "N", "N", "N", "N", "N", "N", "N", "Ga", "Ga", "Ga", "Ga", "Ga", "Ga", "Ga", "N", "N", "N", "N", "N", "N", "N", "Al", "Al", "Al", "Al", "Al", "Al", "Al", "N", "N", "N", "N", "N", "N", "N", "Ga", "Ga", "Ga", "Ga", "Ga", "Ga", "Ga", "N", "N", "N", "N", "N", "N", "N", "Al", "Al", "Al", "Al", "Al", "Al", "Al", "N", "N", "N", "N", "N", "N", "N", "Ga", "Ga", "Ga", "Ga", "Ga", "Ga", "Pd", "Pd", "Pd", "Pd", "Pd", "Pd", "Pd", "Pd", "Pd", "Ga", "Pd", "Pd", "Pd", "Pd", "Pd", "Pd", "Pd", "Pd", "Pd", "Pd", "Pd", "Pd", "Pd", "Pd", "Pd", "Pd", "Pd", "Pd", "Pd", "Pd", "Pd", "Pd", "Pd", "Pd", "Pd", "Pd", "Pd"], "cartesian_positions_angstrom": [[1.853, 6.569, -15.126], [4.473, 5.653, -15.108], [2.37, 3.831, -15.104], [-0.787, 7.476, -15.108], [-4.958, 3.841, -15.092], [0.272, 2.033, -15.101], [-2.326, 2.942, -15.076], [-0.257, 4.757, -15.082], [-2.866, 5.652, -15.054], [-6.53, 3.554, -13.092], [2.89, 5.346, -12.875], [0.29, 6.32, -12.821], [-3.919, 2.624, -12.81], [-1.252, 1.695, -12.789], [0.811, 3.524, -12.779], [-4.481, 5.32, -12.75], [-2.32, 7.198, -12.743], [-1.804, 4.452, -12.696], [-3.125, 5.435, -10.545], [-1.573, 2.757, -10.523], [-0.014, 5.429, -10.519], [1.606, 2.745, -10.517], [6.249, 5.432, -10.493], [-4.71, 2.701, -10.478], [3.152, 5.454, -10.469], [-6.304, 3.627, -9.979], [0.013, 3.626, -9.911], [-1.577, 0.928, -9.907], [3.168, 3.631, -9.907], [-1.573, 6.349, -9.899], [-3.15, 3.629, -9.898], [1.563, 6.341, -9.902], [-6.295, 3.631, -7.953], [0.002, 3.631, -7.929], [3.154, 3.628, -7.928], [-3.143, 3.634, -7.924], [-1.575, 6.35, -7.923], [-1.575, 0.916, -7.923], [1.567, 6.349, -7.924], [1.576, 2.717, -7.29], [-4.726, 2.725, -7.291], [0.002, 0.002, -7.289], [3.146, 5.447, -7.28], [-1.571, 2.727, -7.273], [-0.002, 5.444, -7.273], [-3.144, 5.446, -7.269], [-4.72, 2.725, -5.384], [-3.145, 5.448, -5.372], [-1.571, 2.724, -5.374], [0.001, 5.447, -5.374], [0.003, 0.0, -5.382], [1.574, 2.721, -5.383], [3.146, 5.447, -5.378], [-6.291, 3.631, -4.814], [3.143, 3.631, -4.812], [-3.147, 3.63, -4.811], [-1.572, 6.356, -4.811], [-1.571, 0.906, -4.813], [0.002, 3.63, -4.811], [1.573, 6.357, -4.813], [-6.291, 3.632, -2.846], [3.145, 3.632, -2.846], [-3.145, 3.632, -2.846], [-1.573, 6.356, -2.846], [-1.573, 0.908, -2.846], [0.0, 3.632, -2.846], [1.573, 6.356, -2.846], [-4.718, 2.724, -2.178], [-3.145, 5.448, -2.178], [-1.573, 2.724, -2.178], [0.0, 5.448, -2.178], [0.0, 0.0, -2.178], [1.573, 2.724, -2.178], [3.145, 5.448, -2.178], [-4.718, 2.724, -0.286], [-3.145, 5.448, -0.286], [-1.573, 2.724, -0.286], [0.0, 5.448, -0.286], [0.0, 0.0, -0.286], [1.573, 2.724, -0.286], [3.145, 5.448, -0.286], [-6.291, 3.632, 0.286], [3.145, 3.632, 0.286], [-3.145, 3.632, 0.286], [-1.573, 6.356, 0.286], [-1.573, 0.908, 0.286], [0.0, 3.632, 0.286], [1.573, 6.356, 0.286], [-6.291, 3.632, 2.252], [3.145, 3.632, 2.252], [-3.145, 3.632, 2.252], [-1.573, 6.356, 2.252], [-1.573, 0.908, 2.252], [0.0, 3.632, 2.252], [1.573, 6.356, 2.252], [-4.718, 2.724, 2.919], [-3.145, 5.448, 2.919], [-1.573, 2.724, 2.919], [0.0, 5.448, 2.919], [0.0, 0.0, 2.919], [1.573, 2.724, 2.919], [3.145, 5.448, 2.919], [-4.718, 2.724, 4.808], [-3.144, 5.448, 4.804], [-1.571, 2.724, 4.804], [0.002, 5.449, 4.808], [0.0, 0.001, 4.804], [1.574, 2.724, 4.804], [3.146, 5.45, 4.808], [-6.294, 3.633, 5.395], [3.145, 3.63, 5.393], [-3.142, 3.632, 5.392], [-1.574, 6.357, 5.393], [-1.571, 0.91, 5.396], [0.001, 3.629, 5.395], [1.573, 6.356, 5.396], [3.148, 3.634, 7.34], [-1.573, 6.355, 7.34], [0.003, 3.63, 7.343], [-3.146, 3.635, 7.34], [-1.572, 0.911, 7.344], [-6.296, 3.634, 7.344], [1.572, 6.357, 7.353], [-4.722, 2.739, 8.009], [3.156, 5.445, 8.018], [-0.01, 5.439, 8.017], [-3.146, 5.45, 8.031], [-1.572, 2.73, 8.043], [6.285, 5.445, 8.044], [1.578, 2.725, 8.043], [-4.734, 2.694, 9.886], [3.124, 5.48, 9.895], [0.039, 5.452, 9.895], [-3.14, 5.448, 9.897], [-1.571, 2.747, 9.913], [6.271, 5.438, 9.915], [1.595, 2.712, 9.913], [1.573, 6.357, 10.388], [-3.168, 3.644, 10.5], [-6.315, 3.62, 10.508], [-1.566, 6.326, 10.515], [-1.581, 0.933, 10.52], [3.17, 3.651, 10.516], [0.028, 3.622, 10.524], [-3.466, 3.584, 12.42], [3.336, 3.836, 12.432], [-1.398, 6.065, 12.431], [-6.418, 3.324, 12.433], [-1.732, 1.146, 12.441], [0.29, 3.568, 12.441], [1.505, 6.666, 12.562], [-3.128, 5.398, 14.118], [0.008, 1.764, 14.13], [1.974, 3.628, 14.362], [4.11, 5.298, 14.378], [-0.553, 4.634, 14.382], [-2.582, 2.558, 14.382], [-0.942, 7.313, 14.4], [-5.103, 3.573, 14.414], [1.598, 6.288, 14.916], [-2.604, 6.896, 16.64], [-4.692, 5.12, 16.644], [-2.109, 4.198, 16.637], [0.496, 3.277, 16.64], [-1.537, 1.438, 16.647], [-6.795, 3.326, 16.662], [2.648, 5.055, 16.757], [-0.028, 6.018, 16.754], [-4.156, 2.403, 16.761], [1.048, 4.791, 18.965], [-1.585, 5.7, 18.952], [-1.049, 2.982, 18.918], [3.695, 3.878, 18.969], [-3.659, 3.91, 18.965], [-3.125, 1.162, 18.973], [1.581, 2.087, 18.925], [-5.764, 2.086, 18.97], [-0.514, 0.253, 18.928], [-0.52, 4.503, 21.188], [-3.128, 5.403, 21.222], [-2.605, 2.686, 21.193], [2.104, 3.584, 21.194], [-5.24, 3.597, 21.192], [1.576, 6.313, 21.199], [0.004, 1.777, 21.172], [-1.052, 7.218, 21.194], [4.206, 5.397, 21.206]]}, "structure_relaxed_in_r2scan": {"lattice_angstrom": [[6.291, 5.448, 0.0], [-7.864, 2.724, 0.0], [0.254, 1.274, 38.583]], "species": ["Pd", "Pd", "Pd", "Pd", "Pd", "Pd", "Pd", "Pd", "Pd", "Ga", "Pd", "Pd", "Pd", "Pd", "Pd", "Pd", "Pd", "Pd", "Al", "Al", "Al", "Al", "Al", "Al", "Al", "N", "N", "N", "N", "N", "N", "N", "Ga", "Ga", "Ga", "Ga", "Ga", "Ga", "Ga", "N", "N", "N", "N", "N", "N", "N", "Al", "Al", "Al", "Al", "Al", "Al", "Al", "N", "N", "N", "N", "N", "N", "N", "Ga", "Ga", "Ga", "Ga", "Ga", "Ga", "Ga", "N", "N", "N", "N", "N", "N", "N", "Al", "Al", "Al", "Al", "Al", "Al", "Al", "N", "N", "N", "N", "N", "N", "N", "Ga", "Ga", "Ga", "Ga", "Ga", "Ga", "Ga", "N", "N", "N", "N", "N", "N", "N", "Al", "Al", "Al", "Al", "Al", "Al", "Al", "N", "N", "N", "N", "N", "N", "N", "Ga", "Ga", "Ga", "Ga", "Ga", "Ga", "Ga", "N", "N", "N", "N", "N", "N", "N", "Al", "Al", "Al", "Al", "Al", "Al", "Al", "N", "N", "N", "N", "N", "N", "N", "Ga", "Ga", "Ga", "Ga", "Ga", "Ga", "Pd", "Pd", "Pd", "Pd", "Pd", "Pd", "Pd", "Pd", "Pd", "Ga", "Pd", "Pd", "Pd", "Pd", "Pd", "Pd", "Pd", "Pd", "Pd", "Pd", "Pd", "Pd", "Pd", "Pd", "Pd", "Pd", "Pd", "Pd", "Pd", "Pd", "Pd", "Pd", "Pd", "Pd", "Pd", "Pd", "Pd"], "cartesian_positions_angstrom": [[1.884, 6.562, -15.15], [4.516, 5.655, -15.127], [2.404, 3.831, -15.129], [-0.742, 7.466, -15.138], [-4.926, 3.842, -15.146], [0.307, 2.027, -15.133], [-2.301, 2.939, -15.087], [-0.22, 4.741, -15.098], [-2.83, 5.655, -15.07], [-6.488, 3.541, -13.159], [2.955, 5.356, -12.897], [0.332, 6.273, -12.844], [-3.927, 2.632, -12.833], [-1.224, 1.716, -12.806], [0.865, 3.504, -12.804], [-4.424, 5.341, -12.795], [-2.246, 7.216, -12.767], [-1.77, 4.453, -12.721], [-3.132, 5.438, -10.568], [-1.581, 2.76, -10.547], [-0.024, 5.438, -10.531], [1.592, 2.752, -10.524], [6.234, 5.432, -10.507], [-4.708, 2.701, -10.502], [3.14, 5.454, -10.49], [-6.309, 3.627, -9.977], [0.0, 3.633, -9.895], [-1.59, 0.93, -9.893], [3.16, 3.634, -9.894], [-1.581, 6.35, -9.882], [-3.155, 3.634, -9.887], [1.557, 6.345, -9.887], [-6.3, 3.631, -7.977], [-0.004, 3.634, -7.94], [3.15, 3.629, -7.94], [-3.148, 3.636, -7.938], [-1.58, 6.351, -7.933], [-1.581, 0.918, -7.936], [1.563, 6.351, -7.935], [1.57, 2.716, -7.284], [-4.731, 2.728, -7.282], [-0.001, 0.005, -7.281], [3.141, 5.448, -7.267], [-1.577, 2.728, -7.263], [-0.006, 5.446, -7.262], [-3.15, 5.447, -7.258], [-4.724, 2.726, -5.389], [-3.148, 5.448, -5.376], [-1.575, 2.725, -5.379], [-0.003, 5.448, -5.378], [-0.0, 0.002, -5.388], [1.57, 2.721, -5.389], [3.143, 5.448, -5.38], [-6.294, 3.632, -4.802], [3.141, 3.632, -4.801], [-3.15, 3.631, -4.8], [-1.575, 6.358, -4.8], [-1.574, 0.907, -4.802], [-0.0, 3.631, -4.801], [1.571, 6.359, -4.802], [-6.291, 3.632, -2.846], [3.145, 3.632, -2.846], [-3.145, 3.632, -2.846], [-1.573, 6.356, -2.846], [-1.573, 0.908, -2.846], [0.0, 3.632, -2.846], [1.573, 6.356, -2.846], [-4.718, 2.724, -2.178], [-3.145, 5.448, -2.178], [-1.573, 2.724, -2.178], [0.0, 5.448, -2.178], [0.0, 0.0, -2.178], [1.573, 2.724, -2.178], [3.145, 5.448, -2.178], [-4.718, 2.724, -0.286], [-3.145, 5.448, -0.286], [-1.573, 2.724, -0.286], [0.0, 5.448, -0.286], [0.0, 0.0, -0.286], [1.573, 2.724, -0.286], [3.145, 5.448, -0.286], [-6.291, 3.632, 0.286], [3.145, 3.632, 0.286], [-3.145, 3.632, 0.286], [-1.573, 6.356, 0.286], [-1.573, 0.908, 0.286], [0.0, 3.632, 0.286], [1.573, 6.356, 0.286], [-6.291, 3.632, 2.252], [3.145, 3.632, 2.252], [-3.145, 3.632, 2.252], [-1.573, 6.356, 2.252], [-1.573, 0.908, 2.252], [0.0, 3.632, 2.252], [1.573, 6.356, 2.252], [-4.718, 2.724, 2.919], [-3.145, 5.448, 2.919], [-1.573, 2.724, 2.919], [0.0, 5.448, 2.919], [0.0, 0.0, 2.919], [1.573, 2.724, 2.919], [3.145, 5.448, 2.919], [-4.717, 2.724, 4.814], [-3.144, 5.449, 4.809], [-1.57, 2.725, 4.81], [0.003, 5.449, 4.814], [0.0, 0.002, 4.81], [1.574, 2.724, 4.809], [3.146, 5.45, 4.814], [-6.293, 3.634, 5.389], [3.147, 3.631, 5.386], [-3.141, 3.634, 5.386], [-1.572, 6.359, 5.386], [-1.57, 0.912, 5.39], [0.003, 3.63, 5.388], [1.574, 6.357, 5.391], [3.152, 3.634, 7.345], [-1.571, 6.356, 7.345], [0.006, 3.63, 7.348], [-3.142, 3.636, 7.346], [-1.568, 0.914, 7.35], [-6.293, 3.634, 7.349], [1.576, 6.358, 7.36], [-4.718, 2.739, 7.993], [3.16, 5.446, 8.001], [-0.006, 5.44, 7.998], [-3.142, 5.451, 8.015], [-1.568, 2.732, 8.027], [6.288, 5.445, 8.027], [1.583, 2.725, 8.025], [-4.729, 2.698, 9.889], [3.13, 5.478, 9.898], [0.039, 5.453, 9.894], [-3.138, 5.448, 9.904], [-1.567, 2.748, 9.92], [6.277, 5.44, 9.919], [1.597, 2.716, 9.916], [1.577, 6.36, 10.356], [-3.165, 3.643, 10.478], [-6.308, 3.622, 10.485], [-1.56, 6.328, 10.49], [-1.577, 0.934, 10.496], [3.174, 3.654, 10.493], [0.034, 3.628, 10.498], [-3.472, 3.568, 12.418], [3.327, 3.847, 12.435], [-1.386, 6.065, 12.426], [-6.4, 3.323, 12.43], [-1.726, 1.146, 12.435], [0.329, 3.607, 12.436], [1.492, 6.634, 12.543], [-3.116, 5.388, 14.078], [0.019, 1.783, 14.082], [1.98, 3.625, 14.363], [4.124, 5.293, 14.357], [-0.539, 4.65, 14.366], [-2.564, 2.549, 14.365], [-0.956, 7.335, 14.374], [-5.094, 3.57, 14.403], [1.598, 6.283, 14.904], [-2.646, 6.879, 16.62], [-4.734, 5.101, 16.639], [-2.144, 4.182, 16.614], [0.455, 3.269, 16.63], [-1.581, 1.425, 16.645], [-6.838, 3.319, 16.651], [2.603, 5.038, 16.745], [-0.053, 6.02, 16.739], [-4.2, 2.389, 16.751], [1.038, 4.791, 18.953], [-1.59, 5.693, 18.935], [-1.056, 2.973, 18.905], [3.687, 3.877, 18.947], [-3.664, 3.903, 18.946], [-3.136, 1.155, 18.958], [1.574, 2.085, 18.912], [-5.772, 2.084, 18.958], [-0.52, 0.241, 18.915], [-0.511, 4.5, 21.193], [-3.112, 5.404, 21.214], [-2.595, 2.687, 21.195], [2.114, 3.59, 21.184], [-5.228, 3.597, 21.185], [1.583, 6.314, 21.199], [0.016, 1.777, 21.17], [-1.038, 7.219, 21.201], [4.218, 5.4, 21.206]]}}, {"contact_face": "(100)", "contact_strains_percent": [-0.4, -1.4], "area_angstrom2": 60.0, "formula": "Al35Ga36N63Pd55", "electron_barrier_eV": 1.77, "hole_barrier_eV": 2.42, "interface_energy_J_per_m2": 0.54, "rough_electron_barrier_at_the_opposite_face_eV": 2.23, "k_mesh": [6, 2, 1], "largest_force_eV_per_angstrom": 0.085, "relaxation_settled": true, "thickest_mixed_layer_angstrom": 2.3, "contact_atoms": 55, "contact_atoms_over_3.6_angstrom_from_the_semiconductors": 31, "structure_from_the_learned_potential": {"lattice_angstrom": [[4.718, 2.724, 0.0], [-7.864, 8.172, 0.0], [-4.898, 1.736, 38.903]], "species": ["Pd", "Pd", "Pd", "Pd", "Pd", "Pd", "Pd", "Pd", "Ga", "Pd", "Pd", "Pd", "Pd", "Pd", "Pd", "Pd", "Al", "Al", "Al", "Al", "Al", "Al", "Al", "N", "N", "N", "N", "N", "N", "N", "Ga", "Ga", "Ga", "Ga", "Ga", "Ga", "Ga", "N", "N", "N", "N", "N", "N", "N", "Al", "Al", "Al", "Al", "Al", "Al", "Al", "N", "N", "N", "N", "N", "N", "N", "Ga", "Ga", "Ga", "Ga", "Ga", "Ga", "Ga", "N", "N", "N", "N", "N", "N", "N", "Al", "Al", "Al", "Al", "Al", "Al", "Al", "N", "N", "N", "N", "N", "N", "N", "Ga", "Ga", "Ga", "Ga", "Ga", "Ga", "Ga", "N", "N", "N", "N", "N", "N", "N", "Al", "Al", "Al", "Al", "Al", "Al", "Al", "N", "N", "N", "N", "N", "N", "N", "Ga", "Ga", "Ga", "Ga", "Ga", "Ga", "Ga", "N", "N", "N", "N", "N", "N", "N", "Al", "Al", "Al", "Al", "Al", "Al", "Al", "N", "N", "N", "N", "N", "N", "N", "Ga", "Ga", "Ga", "Ga", "Ga", "Ga", "Pd", "Pd", "Pd", "Pd", "Pd", "Pd", "Pd", "Pd", "Ga", "Pd", "Pd", "Pd", "Pd", "Pd", "Pd", "Pd", "Pd", "Pd", "Pd", "Pd", "Pd", "Pd", "Pd", "Pd", "Pd", "Pd", "Pd", "Pd", "Pd", "Pd", "Pd", "Pd", "Pd", "Pd", "Pd", "Pd", "Pd", "Pd", "Pd", "Pd", "Pd"], "cartesian_positions_angstrom": [[-2.865, 10.345, -14.704], [-1.507, 7.95, -14.694], [-5.197, 9.009, -14.708], [1.269, 3.195, -14.663], [-0.127, 5.576, -14.655], [-3.828, 6.591, -14.675], [-1.083, 1.827, -14.654], [-2.474, 4.209, -14.635], [-5.693, 7.128, -13.057], [1.716, 5.112, -12.642], [-4.462, 4.809, -12.626], [3.114, 2.701, -12.648], [0.848, 1.178, -12.643], [-0.56, 3.633, -12.629], [-1.996, 6.036, -12.627], [-3.355, 8.469, -12.624], [0.01, 5.447, -10.594], [-1.547, 8.124, -10.555], [1.575, 2.741, -10.56], [-0.016, 0.014, -10.514], [-1.59, 2.714, -10.49], [-3.155, 5.432, -10.473], [-4.697, 8.199, -10.458], [-3.102, 9.089, -9.936], [0.005, 3.63, -9.935], [-1.561, 6.339, -9.914], [1.583, 0.911, -9.923], [-4.728, 6.37, -9.919], [3.143, 3.634, -9.893], [-3.155, 3.628, -9.892], [-0.001, 3.635, -7.941], [-1.566, 6.347, -7.926], [-3.152, 3.624, -7.92], [3.141, 3.631, -7.918], [-4.721, 6.354, -7.927], [1.569, 0.917, -7.929], [-3.129, 9.08, -7.925], [-4.714, 8.177, -7.295], [-3.148, 5.449, -7.284], [0.003, -0.001, -7.283], [-1.569, 8.166, -7.28], [-1.57, 2.725, -7.279], [1.567, 2.726, -7.278], [-0.002, 5.441, -7.272], [-4.716, 8.173, -5.383], [-3.144, 5.448, -5.379], [-1.571, 8.17, -5.375], [-1.57, 2.725, -5.377], [0.001, 5.445, -5.373], [0.002, -0.0, -5.377], [1.572, 2.725, -5.376], [-6.289, 9.079, -4.815], [-4.718, 6.357, -4.816], [-3.145, 9.078, -4.815], [-3.145, 3.632, -4.813], [-1.573, 6.355, -4.812], [3.146, 3.631, -4.814], [0.0, 3.63, -4.809], [-6.291, 9.08, -2.846], [-4.718, 6.356, -2.846], [-3.145, 9.08, -2.846], [-3.145, 3.632, -2.846], [-1.573, 6.356, -2.846], [3.145, 3.632, -2.846], [0.0, 3.632, -2.846], [-4.718, 8.172, -2.178], [-3.145, 5.448, -2.178], [-1.573, 8.172, -2.178], [-1.573, 2.724, -2.178], [0.0, 5.448, -2.178], [0.0, 0.0, -2.178], [1.573, 2.724, -2.178], [-4.718, 8.172, -0.286], [-3.145, 5.448, -0.286], [-1.573, 8.172, -0.286], [-1.573, 2.724, -0.286], [0.0, 5.448, -0.286], [0.0, 0.0, -0.286], [1.573, 2.724, -0.286], [-6.291, 9.08, 0.286], [-4.718, 6.356, 0.286], [-3.145, 9.08, 0.286], [-3.145, 3.632, 0.286], [-1.573, 6.356, 0.286], [3.145, 3.632, 0.286], [0.0, 3.632, 0.286], [-6.291, 9.08, 2.252], [-4.718, 6.356, 2.252], [-3.145, 9.08, 2.252], [-3.145, 3.632, 2.252], [-1.573, 6.356, 2.252], [3.145, 3.632, 2.252], [0.0, 3.632, 2.252], [-4.718, 8.172, 2.919], [-3.145, 5.448, 2.919], [-1.573, 8.172, 2.919], [-1.573, 2.724, 2.919], [0.0, 5.448, 2.919], [0.0, 0.0, 2.919], [1.573, 2.724, 2.919], [-4.716, 8.172, 4.804], [-3.145, 5.446, 4.809], [-1.571, 8.171, 4.806], [-1.574, 2.725, 4.809], [0.003, 5.45, 4.811], [0.001, 0.001, 4.805], [1.573, 2.726, 4.806], [-6.29, 9.079, 5.392], [-4.72, 6.36, 5.394], [-3.145, 9.08, 5.392], [-3.144, 3.632, 5.402], [-1.575, 6.357, 5.388], [3.148, 3.628, 5.394], [0.0, 3.629, 5.388], [1.575, 0.915, 7.339], [-3.14, 9.08, 7.339], [-0.01, 3.63, 7.339], [-1.581, 6.35, 7.34], [3.153, 3.634, 7.345], [-4.714, 6.363, 7.345], [-3.15, 3.631, 7.369], [-0.018, 5.438, 8.008], [1.575, 2.729, 8.02], [-1.568, 8.173, 8.02], [-1.567, 2.71, 8.032], [-3.156, 5.462, 8.033], [-7.851, 8.166, 8.036], [-4.718, 8.188, 8.036], [1.563, 2.744, 9.885], [-1.56, 8.155, 9.885], [0.01, 5.455, 9.893], [-7.833, 8.159, 9.906], [-4.715, 8.206, 9.906], [-1.599, 2.732, 9.927], [-3.154, 5.423, 9.928], [-3.16, 3.624, 10.403], [-1.587, 6.354, 10.488], [-0.009, 3.622, 10.49], [3.171, 3.594, 10.496], [-4.74, 6.4, 10.499], [-3.114, 9.058, 10.525], [1.569, 0.947, 10.526], [3.297, 3.436, 12.402], [-4.82, 6.595, 12.407], [-1.422, 6.241, 12.435], [-0.017, 3.82, 12.438], [-2.935, 8.818, 12.466], [1.454, 1.22, 12.469], [1.143, 6.116, 12.558], [-6.782, 7.68, 14.117], [-4.599, 9.342, 14.119], [-3.178, 6.838, 14.123], [-0.378, 1.99, 14.125], [1.791, 3.56, 14.214], [-0.73, 7.93, 14.212], [-1.649, 4.488, 14.225], [0.625, 5.8, 14.862], [3.841, 2.883, 16.212], [-5.013, 7.323, 16.209], [1.47, 1.512, 16.221], [-2.667, 8.679, 16.218], [-2.177, 2.542, 16.305], [-3.597, 5.005, 16.302], [0.111, 3.873, 16.351], [-1.3, 6.32, 16.349], [0.62, 5.8, 18.277], [-0.785, 8.197, 18.259], [-6.871, 7.819, 18.227], [-0.36, 2.002, 18.293], [-1.751, 4.433, 18.302], [-3.16, 6.849, 18.285], [-4.52, 9.195, 18.226], [1.995, 3.382, 18.266], [-3.632, 4.956, 20.251], [-5.009, 7.324, 20.254], [1.499, 1.513, 20.253], [0.123, 3.916, 20.249], [-1.266, 6.32, 20.247], [-2.648, 8.686, 20.252], [3.851, 2.871, 20.253], [-2.241, 2.55, 20.252], [-3.136, 6.818, 22.256], [-4.509, 9.183, 22.251], [1.988, 3.403, 22.23], [0.605, 5.798, 22.227], [-0.775, 8.167, 22.252], [-6.864, 7.805, 22.23], [-0.373, 2.038, 22.214], [-1.76, 4.45, 22.209]]}, "structure_relaxed_in_r2scan": {"lattice_angstrom": [[4.718, 2.724, 0.0], [-7.864, 8.172, 0.0], [-4.886, 1.795, 38.979]], "species": ["Pd", "Pd", "Pd", "Pd", "Pd", "Pd", "Pd", "Pd", "Ga", "Pd", "Pd", "Pd", "Pd", "Pd", "Pd", "Pd", "Al", "Al", "Al", "Al", "Al", "Al", "Al", "N", "N", "N", "N", "N", "N", "N", "Ga", "Ga", "Ga", "Ga", "Ga", "Ga", "Ga", "N", "N", "N", "N", "N", "N", "N", "Al", "Al", "Al", "Al", "Al", "Al", "Al", "N", "N", "N", "N", "N", "N", "N", "Ga", "Ga", "Ga", "Ga", "Ga", "Ga", "Ga", "N", "N", "N", "N", "N", "N", "N", "Al", "Al", "Al", "Al", "Al", "Al", "Al", "N", "N", "N", "N", "N", "N", "N", "Ga", "Ga", "Ga", "Ga", "Ga", "Ga", "Ga", "N", "N", "N", "N", "N", "N", "N", "Al", "Al", "Al", "Al", "Al", "Al", "Al", "N", "N", "N", "N", "N", "N", "N", "Ga", "Ga", "Ga", "Ga", "Ga", "Ga", "Ga", "N", "N", "N", "N", "N", "N", "N", "Al", "Al", "Al", "Al", "Al", "Al", "Al", "N", "N", "N", "N", "N", "N", "N", "Ga", "Ga", "Ga", "Ga", "Ga", "Ga", "Pd", "Pd", "Pd", "Pd", "Pd", "Pd", "Pd", "Pd", "Ga", "Pd", "Pd", "Pd", "Pd", "Pd", "Pd", "Pd", "Pd", "Pd", "Pd", "Pd", "Pd", "Pd", "Pd", "Pd", "Pd", "Pd", "Pd", "Pd", "Pd", "Pd", "Pd", "Pd", "Pd", "Pd", "Pd", "Pd", "Pd", "Pd", "Pd", "Pd", "Pd"], "cartesian_positions_angstrom": [[-2.879, 10.304, -14.735], [-1.519, 7.9, -14.728], [-5.204, 8.951, -14.742], [1.263, 3.132, -14.7], [-0.137, 5.515, -14.697], [-3.84, 6.534, -14.716], [-1.099, 1.778, -14.683], [-2.497, 4.154, -14.659], [-5.703, 7.073, -13.094], [1.698, 5.031, -12.656], [-4.472, 4.749, -12.655], [3.111, 2.638, -12.669], [0.829, 1.146, -12.682], [-0.593, 3.591, -12.668], [-2.008, 5.987, -12.67], [-3.374, 8.407, -12.674], [0.015, 5.461, -10.598], [-1.548, 8.131, -10.551], [1.576, 2.756, -10.576], [-0.019, 0.035, -10.523], [-1.597, 2.732, -10.505], [-3.156, 5.442, -10.503], [-4.693, 8.214, -10.483], [-3.103, 9.106, -9.918], [0.005, 3.643, -9.916], [-1.563, 6.349, -9.891], [1.588, 0.927, -9.913], [-4.726, 6.386, -9.92], [3.142, 3.653, -9.876], [-3.154, 3.646, -9.872], [0.0, 3.642, -7.954], [-1.566, 6.353, -7.937], [-3.151, 3.634, -7.93], [3.141, 3.641, -7.93], [-4.72, 6.365, -7.951], [1.572, 0.924, -7.947], [-3.129, 9.09, -7.942], [-4.712, 8.185, -7.285], [-3.15, 5.459, -7.272], [0.005, 0.007, -7.274], [-1.567, 8.175, -7.273], [-1.569, 2.734, -7.266], [1.569, 2.732, -7.269], [-0.001, 5.448, -7.261], [-4.716, 8.177, -5.388], [-3.147, 5.454, -5.383], [-1.571, 8.175, -5.382], [-1.571, 2.73, -5.38], [0.0, 5.449, -5.377], [0.002, 0.004, -5.383], [1.571, 2.728, -5.381], [-6.289, 9.083, -4.804], [-4.718, 6.362, -4.804], [-3.144, 9.083, -4.805], [-3.145, 3.637, -4.801], [-1.573, 6.36, -4.801], [3.147, 3.635, -4.803], [0.001, 3.635, -4.797], [-6.291, 9.08, -2.846], [-4.718, 6.356, -2.846], [-3.145, 9.08, -2.846], [-3.145, 3.632, -2.846], [-1.573, 6.356, -2.846], [3.145, 3.632, -2.846], [0.0, 3.632, -2.846], [-4.718, 8.172, -2.178], [-3.145, 5.448, -2.178], [-1.573, 8.172, -2.178], [-1.573, 2.724, -2.178], [0.0, 5.448, -2.178], [0.0, 0.0, -2.178], [1.573, 2.724, -2.178], [-4.718, 8.172, -0.286], [-3.145, 5.448, -0.286], [-1.573, 8.172, -0.286], [-1.573, 2.724, -0.286], [0.0, 5.448, -0.286], [0.0, 0.0, -0.286], [1.573, 2.724, -0.286], [-6.291, 9.08, 0.286], [-4.718, 6.356, 0.286], [-3.145, 9.08, 0.286], [-3.145, 3.632, 0.286], [-1.573, 6.356, 0.286], [3.145, 3.632, 0.286], [0.0, 3.632, 0.286], [-6.291, 9.08, 2.252], [-4.718, 6.356, 2.252], [-3.145, 9.08, 2.252], [-3.145, 3.632, 2.252], [-1.573, 6.356, 2.252], [3.145, 3.632, 2.252], [0.0, 3.632, 2.252], [-4.718, 8.172, 2.919], [-3.145, 5.448, 2.919], [-1.573, 8.172, 2.919], [-1.573, 2.724, 2.919], [0.0, 5.448, 2.919], [0.0, 0.0, 2.919], [1.573, 2.724, 2.919], [-4.716, 8.172, 4.809], [-3.144, 5.445, 4.814], [-1.57, 8.172, 4.81], [-1.574, 2.725, 4.814], [0.004, 5.449, 4.815], [0.002, 0.0, 4.809], [1.574, 2.725, 4.811], [-6.289, 9.08, 5.387], [-4.718, 6.36, 5.387], [-3.144, 9.081, 5.386], [-3.143, 3.632, 5.395], [-1.573, 6.358, 5.38], [3.15, 3.629, 5.388], [0.002, 3.629, 5.381], [1.578, 0.914, 7.343], [-3.136, 9.079, 7.342], [-0.006, 3.628, 7.341], [-1.577, 6.35, 7.34], [3.157, 3.631, 7.349], [-4.712, 6.364, 7.348], [-3.146, 3.629, 7.373], [-0.014, 5.438, 7.991], [1.578, 2.729, 8.004], [-1.565, 8.171, 8.002], [-1.562, 2.71, 8.015], [-3.151, 5.46, 8.012], [-7.846, 8.165, 8.022], [-4.714, 8.188, 8.021], [1.565, 2.743, 9.886], [-1.559, 8.15, 9.882], [0.011, 5.452, 9.892], [-7.826, 8.157, 9.909], [-4.71, 8.207, 9.908], [-1.592, 2.73, 9.927], [-3.147, 5.423, 9.923], [-3.157, 3.622, 10.37], [-1.58, 6.35, 10.468], [-0.005, 3.624, 10.472], [3.176, 3.595, 10.473], [-4.733, 6.394, 10.467], [-3.107, 9.056, 10.506], [1.575, 0.948, 10.507], [3.29, 3.437, 12.393], [-4.808, 6.56, 12.385], [-1.409, 6.245, 12.43], [-0.011, 3.827, 12.434], [-2.934, 8.816, 12.468], [1.456, 1.219, 12.468], [1.153, 6.115, 12.537], [-6.811, 7.688, 14.103], [-4.608, 9.325, 14.104], [-3.178, 6.833, 14.095], [-0.386, 2.001, 14.104], [1.793, 3.558, 14.199], [-0.742, 7.94, 14.196], [-1.669, 4.48, 14.198], [0.61, 5.796, 14.852], [3.845, 2.873, 16.209], [-5.024, 7.334, 16.203], [1.463, 1.515, 16.215], [-2.67, 8.675, 16.21], [-2.179, 2.539, 16.296], [-3.606, 5.01, 16.29], [0.113, 3.878, 16.359], [-1.302, 6.327, 16.352], [0.62, 5.805, 18.28], [-0.788, 8.209, 18.268], [-6.88, 7.82, 18.247], [-0.362, 2.005, 18.306], [-1.755, 4.435, 18.303], [-3.162, 6.85, 18.295], [-4.526, 9.19, 18.244], [2.001, 3.377, 18.277], [-3.629, 4.957, 20.267], [-5.018, 7.325, 20.282], [1.49, 1.516, 20.284], [0.124, 3.925, 20.263], [-1.264, 6.322, 20.264], [-2.654, 8.681, 20.28], [3.846, 2.866, 20.28], [-2.24, 2.555, 20.268], [-3.138, 6.814, 22.281], [-4.514, 9.179, 22.282], [1.982, 3.407, 22.251], [0.608, 5.805, 22.253], [-0.78, 8.166, 22.279], [-6.875, 7.81, 22.261], [-0.38, 2.044, 22.238], [-1.754, 4.45, 22.238]]}}], "notes_on_the_results": {"notes": ["in all of its cells the two crystals have mixed, so the interface isn't abrupt: the barrier there is that of the mixed layer found, and not of the contact's own crystal and face, and the interface energy includes the heat of that reaction, as far as this thin cell and short search let it go", "the search could add or remove atoms at the chemical potentials given, as if from a reservoir, and the interface energy includes what that gained; had the two crystals been their only source, with pure elements left over or the alloy's proportions shifted, the same cells would give 1.04 J/m², or less if those elements reacted in turn"]}, "run_times": ["structure search with the learned potential PET-MAD, 6 runs (81 to 189 atoms): 546 to 1,026 s each on 16 vCPUs (AMD EPYC).", "r²SCAN relaxation in our DFT code, 3 runs (81 to 189 atoms): 183 to 644 s each on 16 vCPUs (AMD EPYC).", "r²SCAN single point in our DFT code (81 atoms): 497 s on 16 vCPUs (AMD EPYC).", "r²SCAN single point in our DFT code, 2 runs (187 to 189 atoms): 235 to 289 s each on 16 vCPUs (AMD EPYC)."]}